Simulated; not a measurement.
{"formula": "Sn(SeO3)2", "space_group": "R3", "property": "electric field gradients and quadrupole couplings", "method": {"name": "r²SCAN+rVV10", "program": "dft", "known_error": "In our tests on 74 crystals, 83 quadrupole couplings of various elements lay typically 10% from the measured ones, and within 25% four times in five, though small ones can be far off."}, "notes": ["The gradients are for atoms at rest. Vzz is the tensor's principal value of largest size. A coupling is the size of eQVzz/h, for the isotope's tabulated quadrupole moment Q (Stone, IAEA, INDC(NDS)-0833, 2021). A site's number counts its element's sites in the structure's order.", "Spin–orbit coupling is left out, which can move the gradients at and beside Sn. In our tests it moved some heavy elements' by next to nothing, and Bi's in Bi₂Se₃ by over half.", "The remaining notes are on the crystal's structure and ground state.", "The gap in r²SCAN+rVV10 is typically 20 to 30% too narrow, by our tests."], "caution": "The crystal's structure or ground state is in some doubt; see the notes after the results.", "values": {"sites": {"Sn": {"Vzz_1e21_V_per_m2": -3.81, "asymmetry": 0.0}, "Se1": {"Vzz_1e21_V_per_m2": -37.0, "asymmetry": 0.0}, "Se2": {"Vzz_1e21_V_per_m2": -37.0, "asymmetry": 0.0}, "O1": {"Vzz_1e21_V_per_m2": 15.0, "asymmetry": 0.4, "Vzz_axis": "towards a neighbouring Se", "isotope": "17O", "quadrupole_coupling_size_MHz": 9.27, "highest_NQR_line_MHz": 2.7}, "O2": {"Vzz_1e21_V_per_m2": 15.0, "asymmetry": 0.4, "Vzz_axis": "towards a neighbouring Se", "isotope": "17O", "quadrupole_coupling_size_MHz": 9.26, "highest_NQR_line_MHz": 2.7}}}, "structure": {"cell": {"a": 4.903, "c": 18.743}, "sites": [["Sn", "3a", 0, 0, 0], ["Se", "3a", 0, 0, 0.229], ["Se", "3a", 0, 0, 0.438], ["O", "9b", 0.0239, 0.3443, 0.0669], ["O", "9b", 0.0235, 0.679, 0.9334]], "relaxed_in": "r²SCAN+rVV10", "starting_structure": "a calculated one from the Alexandria database"}, "ground_state": {"method": "r²SCAN+rVV10", "program": "dft", "energy_above_hull_meV_per_atom": 62, "magnetic_order": "none"}, "notes_on_the_results": {"notes": ["By Löwdin's projections, O1's p orbital along the axis of Vzz holds 1.39 electrons, and the two across it 1.80 each on average; O2's p orbital along the axis of Vzz holds 1.39 electrons, and the two across it 1.80 each on average. These counts move charge from anions to cations, so they compare only between sites with like neighbours, and to about 0.03 electron. In our tests such counts followed large changes of a gradient, but not always those of about 10%.", "The remaining notes are on the crystal's structure and ground state.", "The crystal lies 62 meV per atom above another structure of this formula, one from the Materials Project in space group P2_1/c."]}, "run_times": {"this_property": ["r²SCAN+rVV10 single point with electric field gradients (9 atoms, 320 k-points): 29 s on 4 vCPUs (Intel Xeon).", "r²SCAN+rVV10 single point (9 atoms, 320 k-points): 36 s on 4 vCPUs (Intel Xeon).", "Together these used 4.3 vCPU-minutes."]}}